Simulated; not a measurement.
{"formula": "Ca2Pd3AuGa4", "space_group": "P-4m2", "property": "optical response and colour of a metal", "method": {"name": "r²SCAN", "program": "dft", "known_error": "In our tests on 21 metals, its reflectance near 633 nm missed the measured one by 4 percentage points in the median, but by 19 to 28 in copper, TiN and AuAl₂, and in an earlier test by 38 in VN."}, "notes": ["The spectrum is that of independent particles, without local fields or spin–orbit coupling. The free electrons' damping isn't calculated, but taken as 0.1 eV. The transitions between bands are smeared by 0.1 eV, and their lifetimes, which would smooth peaks and dips, are left out.", "A reflectance is a flat surface's at normal incidence, and the colour is that of its mirror reflection in daylight. They and ε are means over polarisations. The film is free-standing and has that mean ε, and the sunlight is AM1.5G. The sphere is far smaller than the wavelength, and a value for a range is a mean over photon energy.", "The lowest plasmon is taken as the first energy at which ε₁ rises through zero with an ε₂ under 2, or under 5 if that zero is sharp. The strongest peak of energy loss can lie far higher. Over 8 eV ε₁ often grazes zero, so the plasmon can be many eV wide, and another zero could have counted. Its energy hasn't been tested against measurement."], "values": {"unscreened_plasma_energy_of_free_electrons_eV": 5.29, "least_unscreened_plasma_energy_over_polarisations_eV": 4.35, "polarisation_of_plasmon_and_onset": "across c", "lowest_plasmon_eV": 11.61, "interband_onset_eV": null, "reflectance_percent": {"450 nm": 65, "550 nm": 74, "633 nm": 76, "650 nm": 76}, "permittivity_at_633_nm": {"ε1": -15, "ε2": 11}, "interband_ε2": {"0.5 eV": 106, "0.75 eV": 64, "1 eV": 33, "1.25 eV": 22, "1.5 eV": 17, "2 eV": 9.7, "3 eV": 3.8, "5 eV": 5.5}, "plasmonic_quality_−ε1/ε2_at_633_nm": 1.4, "colour_CIELAB": {"L*": 89, "a*": -1, "b*": 8, "C*": 8}, "sunlight_absorbed_by_an_opaque_piece_percent": 24, "daylight_through_a_10_nm_film_percent": 39, "width_of_hyperbolic_range_eV": 0.0, "absorption_of_a_small_sphere_in_water_um2_per_um3": {"400 to 700 nm": 35, "700 to 1350 nm": 3.2}, "mean_interband_ε2_from_800_to_2500_nm": 44}, "structure": {"cell": {"a": 4.324, "c": 10.275}, "sites": [["Ca", "2g", 0, 0.5, 0.2506], ["Pd", "1a", 0, 0, 0], ["Pd", "2g", 0, 0.5, 0.6287], ["Au", "1b", 0.5, 0.5, 0], ["Ga", "1c", 0.5, 0.5, 0.5], ["Ga", "1d", 0, 0, 0.5], ["Ga", "2g", 0, 0.5, 0.8679]], "relaxed_in": "r²SCAN", "starting_structure": "a calculated one from the Alexandria database"}, "ground_state": {"method": "r²SCAN", "program": "dft", "energy_above_hull_meV_per_atom": 45, "magnetic_order": "none"}, "notes_on_the_results": {"notes": ["The free electrons' plasma energy is 5.29 eV (5.7 across c and 4.4 along c). The plasmon is given for light polarised across c, where the crystal conducts best. That polarisation's ε₁ first rises through zero at 4.06 eV, but with an ε₂ of 3.9 that is too damped to count as a plasmon. With such a loss a zero counts only if its width is under a fifth of its energy, and this one's width is 1.64 eV. The lowest zero that is sharp, or has little loss, is the plasmon at 11.61 eV.", "Up to 8 eV, the mean ε₂ of the transitions between bands has a local peak of 5.6 at 4.8 eV. For light polarised across c, the ε₂ of the transitions between bands is already over 1 at 0.3 eV, the lowest energy that is looked at, so no onset is given. A clear window, in which it stays under 1 just above the plasmon, is looked for only where the plasmon lies under 5 eV.", "At 633 nm, depending on the polarisation, it reflects 74% across c and 80% along c, a contrast of 7 points by the unrounded values.", "Between 0.5 and 5 eV, a small sphere of it in water absorbs with its most prominent peak at 2.96 eV, where its cross-section for each volume is 81 μm² per μm³ and ε is −2.8 + 2.9i for the polarisation that absorbs most. The sphere's plasmon needs ε₁ near −3.5 and a small ε₂.", "From 4.69 eV to 5.22 eV, ε₁ is negative for one polarisation and positive for another, and that is the widest of several such stretches. But to count as hyperbolic it has to be larger in size than ε₂ in both, and no such range is 0.05 eV wide. Within that stretch it comes nearest at 4.82 eV, where ε is 0.34 + 5.5i across c and −0.36 + 6.0i along c."]}, "run_times": {"this_property": ["r²SCAN single point with independent-particle optics (10 atoms, 294 k-points, 147-point k-mesh for the optics, 159 bands, k·p interpolation between the k-points): 1.8 min on 4 vCPUs (AMD EPYC)."]}}